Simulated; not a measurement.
{"formula": "CsK2Ag3P2", "space_group": "R-3m", "property": "electric field gradients and quadrupole couplings", "method": {"name": "r²SCAN+rVV10", "program": "dft", "known_error": "In our tests on 74 crystals, 83 quadrupole couplings of various elements lay typically 10% from the measured ones, and within 25% four times in five, though small ones can be far off."}, "notes": ["The gradients are for atoms at rest. Vzz is the tensor's principal value of largest size. A coupling is the size of eQVzz/h, for the isotope's tabulated quadrupole moment Q (Stone, IAEA, INDC(NDS)-0833, 2021).", "The remaining notes are on the crystal's structure and ground state.", "The gap in r²SCAN+rVV10 is typically 20 to 30% too narrow, by our tests."], "values": {"sites": {"Cs": {"Vzz_1e21_V_per_m2": -4.33, "asymmetry": 0.0, "isotope": "133Cs", "quadrupole_coupling_size_MHz": 0.359, "highest_NQR_line_MHz": 0.077}, "K": {"Vzz_1e21_V_per_m2": 0.36, "asymmetry": 0.0, "Vzz_axis": "along c (towards a neighbouring P)", "isotope": "39K", "quadrupole_coupling_size_MHz": 0.525, "highest_NQR_line_MHz": 0.262}, "Ag": {"Vzz_1e21_V_per_m2": -21.1, "asymmetry": 0.06}, "P": {"Vzz_1e21_V_per_m2": 1.04, "asymmetry": 0.0}}}, "structure": {"cell": {"a": 5.948, "c": 21.074}, "sites": [["Cs", "3a", 0, 0, 0], ["K", "6c", 0, 0, 0.4072], ["Ag", "9d", 0.5, 0, 0.5], ["P", "6c", 0, 0, 0.2497]], "relaxed_in": "r²SCAN+rVV10", "starting_structure": "a calculated one, made by putting other elements into a structure from the Materials Project or the Crystallography Open Database and relaxing it with the learned potential PET-OMat"}, "ground_state": {"method": "r²SCAN+rVV10", "program": "dft", "energy_above_hull_meV_per_atom": 0, "magnetic_order": "none"}, "run_times": {"this_property": ["r²SCAN+rVV10 single point with electric field gradients (8 atoms, 196 k-points): 22 s on 4 vCPUs (Intel Xeon)."]}}